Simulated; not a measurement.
{"material": "Mo(110) on Ga₂O₃(11−20) (corundum structure)", "family": "metal films on oxides and halides", "design": {"metal": "Mo(110)", "substrate": "alpha-Ga2O3(11-20)"}, "interface": "Mo(110) on Ga₂O₃(11−20) (corundum structure)", "metal_structure": "bcc", "model": "A clean film on a clean face, at 0 K. It is strained to a common cell with at least six of its atoms to a layer, and never to a smaller one or a multiple of that, even where the two lattices match, so it usually meets the face at many different sites. The work of adhesion is the work to part them, or twice the metal's surface energy if that is less. The contact angle follows from it by the Young–Dupré equation.", "method": "r²SCAN+rVV10 with PAW at 450 eV, in the DFT code. The learned potential PET-MAD searched for the face's reconstruction and the film's placing, and DFT relaxed the lowest that it found, with the ceramic's lower half held and the film's outer layers rigid. There is no dipole correction. Each material's crystal and surface energy, and an insulator's band edges, were calculated once beforehand, and aren't among this design's timed runs.", "check_against_measurements": {"summary": "The work of adhesion was compared with published wetting, mostly read at second hand (Harding 1970, Ogino 1973, Li 1992, Gladkikh 2015, and others). Nearly all is of liquid drops, whose works were divided by 0.78, the median ratio of the liquids' measured tensions to the calculated surface energies. On 46 pairs, changes were 0.73 J/m² off, against 0.84 for predicting none, but changes of substrate alone were no better than predicting none, and Fe, Co and Ni on silica came out about 1 J/m² too low. So the least change is supported only for a change of metal. A single contact angle, fitted to all pairs, does better, at 0.60. Pairs that reacted in the laboratory were left out, though some are allowed here, such as Ti on MgO. The angle was not scored, and the height and the barrier are unchecked. Three pairs that were found later, on Y₂O₃ and BaTiO₃, were missed by 0.4 to 0.6 J/m², and leave those figures nearly as they are. Only 16 of the listed crystals were compared, so the rest are unchecked, as are films of Sb, Bi and compounds.", "properties": {"work of adhesion": {"bar": "missed, with an error in a change of 0.73 J/m² where at most 0.45 was allowed, and 73% of signs right where 80% were needed", "least_change_taken_as_resolved": "0.8 J/m²"}}, "failed": {"a work of adhesion's change between two substrates": "an error in a change of 0.68 J/m², against a bar of 0.45 and 0.60 for predicting no change"}}, "warnings": ["A barrier below about 1 eV may be no barrier at all, since r²SCAN's Fermi level stops near its own conduction edge, which lies up to 0.8 eV below HSE06's."], "work_of_adhesion_J_per_m2": 2.62, "work_to_part_J_per_m2": 2.62, "work_to_part_before_sides_relax_J_per_m2": 5.61, "work_to_part_by_PET_MAD_J_per_m2": 2.17, "given_back_as_sides_relax_J_per_m2": {"film": 0.19, "ceramic": 2.8}, "contact_angle_degrees": 103, "metal_surface_energy_J_per_m2": 3.37, "ceramic_surface_energy_mean_of_both_faces_J_per_m2": 1.89, "first_layer_above_highest_ceramic_atom_angstrom": 1.34, "first_layer_to_nearest_ceramic_atom": {"Mo–O": {"least_angstrom": 2.03, "mean_angstrom": 2.21, "film_atoms": 11, "film_atoms_near_the_least": 10, "near_means_within_angstrom": 0.35}, "Mo–Ga": {"least_angstrom": 2.67, "mean_angstrom": 2.9, "film_atoms": 11, "film_atoms_near_the_least": 7, "near_means_within_angstrom": 0.35}}, "in_the_top_angstrom_of_a_cell_of_the_bare_face": "3 O and 4 Ga", "area_angstrom2": 77.0, "film_principal_strains": [0.0496, -0.0457], "angle_as_laid_between_film_shortest_in_plane_bond_and_face_shortest_repeat_degrees": 29.9, "k_mesh": [5, 2, 1], "electron_barrier_with_HSE06_edges_eV": 0.16, "ceramic_HSE06_gap_on_its_mesh_eV": 4.76, "barrier_range_over_the_middle_atoms_eV": 0.46, "barrier_definition": "The bulk's HSE06 conduction edge, lined up on the electrostatic potential at the slab's middle atoms, less the slab's r²SCAN+rVV10 Fermi level. The range is the span of those atoms' line-ups. That span is between single sites of a thin, relaxed slab, and isn't the mean's error. In 173 test designs the innermost atoms alone moved the mean by at most about 0.25 eV.", "bulk_HSE06_and_r2SCAN_edges_seconds_on_16_CPUs": 32, "structure_relaxed_by_PET_MAD": {"cell_angstrom": [[0.476, 5.29, 0.0], [-14.554, 0.0, 0.0], [0.0, 0.0, 28.765]], "elements": ["O", "O", "O", "O", "O", "O", "Ga", "Ga", "Ga", "Ga", "Ga", "Ga", "Ga", "Ga", "O", "O", "O", "O", "O", "O", "O", "O", "O", "O", "O", "O", "Ga", "Ga", "Ga", "Ga", "Ga", "Ga", "Ga", "Ga", "O", "O", "O", "O", "O", "O", "O", "O", "O", "O", "O", "O", "Ga", "Ga", "Ga", "Ga", "Ga", "Ga", "Ga", "Ga", "O", "O", "O", "O", "O", "O", "O", "O", "O", "O", "O", "O", "Ga", "Ga", "Ga", "Ga", "Ga", "Ga", "Ga", "Ga", "O", "O", "O", "O", "O", "O", "Mo", "Mo", "Mo", "Mo", "Mo", "Mo", "Mo", "Mo", "Mo", "Mo", "Mo", "Mo", "Mo", "Mo", "Mo", "Mo", "Mo", "Mo", "Mo", "Mo", "Mo", "Mo", "Mo", "Mo", "Mo", "Mo", "Mo", "Mo", "Mo", "Mo", "Mo", "Mo", "Mo", "Mo", "Mo", "Mo", "Mo", "Mo", "Mo", "Mo", "Mo", "Mo", "Mo", "Mo"], "positions_angstrom": [[-2.686, 0.122, 5.504], [-9.963, 0.122, 5.504], [-4.162, 2.652, 5.604], [-11.439, 2.652, 5.604], [-6.798, 3.568, 5.5], [-14.075, 3.568, 5.5], [-2.669, 1.766, 6.456], [-9.946, 1.766, 6.456], [-0.636, 4.671, 6.34], [-7.913, 4.671, 6.34], [-3.717, 4.395, 6.15], [-10.994, 4.395, 6.15], [-6.005, 2.159, 6.355], [-13.282, 2.159, 6.355], [-2.397, 3.52, 7.215], [-9.674, 3.52, 7.215], [-0.661, 1.364, 6.819], [-7.938, 1.364, 6.819], [-5.316, 0.319, 6.999], [-12.593, 0.319, 6.999], [-5.347, 2.706, 8.026], [-12.624, 2.706, 8.026], [-0.277, 4.52, 8.222], [-7.554, 4.52, 8.222], [-2.886, 0.899, 8.183], [-10.162, 0.899, 8.183], [-5.84, 4.209, 8.942], [-13.117, 4.209, 8.942], [-4.634, 1.17, 8.854], [-11.911, 1.17, 8.854], [-0.938, 1.153, 8.789], [-8.215, 1.153, 8.789], [-2.177, 4.195, 8.963], [-9.454, 4.195, 8.963], [-3.949, 4.486, 9.644], [-11.226, 4.486, 9.644], [-6.49, 0.803, 9.644], [-13.767, 0.803, 9.644], [-1.581, 2.645, 9.865], [-8.858, 2.645, 9.865], [-1.819, -0.032, 10.449], [-9.114, 0.008, 10.447], [-4.234, 1.823, 10.637], [-11.512, 1.811, 10.683], [-6.214, 3.484, 10.68], [-13.494, 3.501, 10.726], [-2.499, 1.5, 11.288], [-9.75, 1.553, 11.315], [-0.694, 3.731, 11.372], [-7.94, 3.778, 11.332], [-4.395, 3.795, 11.42], [-11.676, 3.818, 11.453], [-6.03, 1.498, 11.413], [-13.312, 1.479, 11.449], [-2.644, 3.39, 12.116], [-9.906, 3.44, 12.109], [-0.522, 1.832, 12.12], [-7.784, 1.883, 12.118], [-5.455, 0.001, 12.588], [-12.73, 0.006, 12.664], [-5.211, 2.644, 12.908], [-12.485, 2.65, 12.963], [-0.365, 4.423, 13.231], [-7.566, 4.554, 13.049], [-2.876, 0.728, 13.025], [-10.078, 0.858, 13.201], [-5.927, 4.063, 14.012], [-13.145, 4.005, 14.119], [-4.517, 1.199, 13.999], [-11.804, 1.29, 14.096], [-1.092, 1.069, 13.729], [-8.294, 1.304, 13.791], [-2.162, 3.974, 13.802], [-9.366, 4.215, 13.724], [-3.458, -0.456, 15.205], [-11.237, -1.169, 14.927], [-7.571, 0.434, 15.239], [-14.296, 1.177, 14.999], [-1.969, 2.392, 14.846], [-8.542, 2.878, 14.844], [-5.57, 6.56, 16.486], [-4.504, 3.998, 16.476], [-2.95, 7.093, 16.483], [-8.391, 5.964, 16.81], [-7.12, 3.462, 16.489], [-10.913, 5.492, 16.523], [-9.901, 3.023, 16.562], [-13.728, 5.028, 16.529], [-12.086, 7.885, 16.595], [-16.258, 4.575, 16.808], [-14.762, 7.508, 16.602], [-4.809, 7.911, 18.798], [-3.727, 5.527, 18.748], [-2.612, 3.118, 18.809], [-7.491, 7.412, 18.8], [-6.369, 5.004, 18.749], [-10.204, 6.967, 18.842], [-9.1, 4.495, 18.785], [-12.855, 6.466, 18.757], [-11.795, 4.047, 18.751], [-15.557, 6.027, 18.794], [-14.45, 3.554, 18.846], [-5.605, 6.462, 21.042], [-4.498, 4.058, 21.042], [-2.915, 6.943, 21.042], [-8.294, 5.981, 21.042], [-7.187, 3.577, 21.042], [-10.983, 5.501, 21.042], [-9.876, 3.096, 21.042], [-13.673, 5.02, 21.042], [-12.09, 7.905, 21.042], [-16.362, 4.539, 21.042], [-14.78, 7.424, 21.042], [-4.813, 7.905, 23.265], [-3.706, 5.5, 23.265], [-2.6, 3.096, 23.265], [-7.503, 7.424, 23.265], [-6.396, 5.02, 23.265], [-10.192, 6.943, 23.265], [-9.085, 4.539, 23.265], [-12.881, 6.462, 23.265], [-11.774, 4.058, 23.265], [-15.571, 5.981, 23.265], [-14.464, 3.577, 23.265]]}, "structure_relaxed_by_DFT": {"cell_angstrom": [[0.476, 5.29, 0.0], [-14.554, 0.0, 0.0], [0.0, 0.0, 28.765]], "elements": ["O", "O", "O", "O", "O", "O", "Ga", "Ga", "Ga", "Ga", "Ga", "Ga", "Ga", "Ga", "O", "O", "O", "O", "O", "O", "O", "O", "O", "O", "O", "O", "Ga", "Ga", "Ga", "Ga", "Ga", "Ga", "Ga", "Ga", "O", "O", "O", "O", "O", "O", "O", "O", "O", "O", "O", "O", "Ga", "Ga", "Ga", "Ga", "Ga", "Ga", "Ga", "Ga", "O", "O", "O", "O", "O", "O", "O", "O", "O", "O", "O", "O", "Ga", "Ga", "Ga", "Ga", "Ga", "Ga", "Ga", "Ga", "O", "O", "O", "O", "O", "O", "Mo", "Mo", "Mo", "Mo", "Mo", "Mo", "Mo", "Mo", "Mo", "Mo", "Mo", "Mo", "Mo", "Mo", "Mo", "Mo", "Mo", "Mo", "Mo", "Mo", "Mo", "Mo", "Mo", "Mo", "Mo", "Mo", "Mo", "Mo", "Mo", "Mo", "Mo", "Mo", "Mo", "Mo", "Mo", "Mo", "Mo", "Mo", "Mo", "Mo", "Mo", "Mo", "Mo", "Mo"], "positions_angstrom": [[-2.686, 0.122, 5.504], [-9.963, 0.122, 5.504], [-4.162, 2.652, 5.604], [-11.439, 2.652, 5.604], [-6.798, 3.568, 5.5], [-14.075, 3.568, 5.5], [-2.669, 1.766, 6.456], [-9.946, 1.766, 6.456], [-0.636, 4.671, 6.34], [-7.913, 4.671, 6.34], [-3.717, 4.395, 6.15], [-10.994, 4.395, 6.15], [-6.005, 2.159, 6.355], [-13.282, 2.159, 6.355], [-2.397, 3.52, 7.215], [-9.674, 3.52, 7.215], [-0.661, 1.364, 6.819], [-7.938, 1.364, 6.819], [-5.316, 0.319, 6.999], [-12.593, 0.319, 6.999], [-5.347, 2.706, 8.026], [-12.624, 2.706, 8.026], [-0.277, 4.52, 8.222], [-7.554, 4.52, 8.222], [-2.886, 0.899, 8.183], [-10.162, 0.899, 8.183], [-5.84, 4.209, 8.942], [-13.117, 4.209, 8.942], [-4.634, 1.17, 8.854], [-11.911, 1.17, 8.854], [-0.938, 1.153, 8.789], [-8.215, 1.153, 8.789], [-2.177, 4.195, 8.963], [-9.454, 4.195, 8.963], [-3.949, 4.486, 9.644], [-11.226, 4.486, 9.644], [-6.49, 0.803, 9.644], [-13.767, 0.803, 9.644], [-1.581, 2.645, 9.865], [-8.858, 2.645, 9.865], [-1.82, -0.03, 10.426], [-9.108, 0.017, 10.421], [-4.229, 1.834, 10.606], [-11.504, 1.819, 10.657], [-6.222, 3.477, 10.648], [-13.502, 3.493, 10.698], [-2.514, 1.495, 11.3], [-9.751, 1.557, 11.326], [-0.691, 3.727, 11.374], [-7.929, 3.79, 11.342], [-4.405, 3.798, 11.43], [-11.685, 3.819, 11.468], [-6.023, 1.502, 11.423], [-13.301, 1.478, 11.467], [-2.647, 3.383, 12.096], [-9.899, 3.457, 12.085], [-0.533, 1.824, 12.093], [-7.787, 1.895, 12.098], [-5.458, 0.005, 12.514], [-12.732, 0.005, 12.607], [-5.215, 2.647, 12.88], [-12.488, 2.65, 12.937], [-0.374, 4.403, 13.206], [-7.548, 4.572, 13.033], [-2.9, 0.713, 13.006], [-10.075, 0.883, 13.181], [-5.896, 4.083, 14.048], [-13.146, 3.999, 14.145], [-4.554, 1.186, 14.03], [-11.811, 1.31, 14.14], [-1.109, 1.041, 13.697], [-8.292, 1.326, 13.782], [-2.16, 3.952, 13.789], [-9.352, 4.247, 13.699], [-3.409, -0.468, 15.203], [-11.231, -1.142, 14.888], [-7.594, 0.443, 15.228], [-14.293, 1.154, 14.931], [-1.978, 2.361, 14.812], [-8.523, 2.909, 14.812], [-5.538, 6.581, 16.484], [-4.518, 3.973, 16.473], [-2.895, 7.072, 16.471], [-8.376, 5.983, 16.803], [-7.168, 3.488, 16.485], [-10.909, 5.499, 16.532], [-9.875, 3.075, 16.535], [-13.707, 5.041, 16.533], [-12.075, 7.904, 16.634], [-16.245, 4.571, 16.797], [-14.75, 7.474, 16.555], [-4.796, 7.918, 18.778], [-3.71, 5.535, 18.758], [-2.597, 3.135, 18.789], [-7.476, 7.416, 18.786], [-6.36, 5.012, 18.761], [-10.192, 6.986, 18.858], [-9.086, 4.509, 18.774], [-12.857, 6.469, 18.768], [-11.767, 4.073, 18.765], [-15.541, 6.039, 18.775], [-14.434, 3.56, 18.86], [-5.59, 6.476, 21.027], [-4.483, 4.072, 21.027], [-2.9, 6.957, 21.027], [-8.279, 5.995, 21.027], [-7.172, 3.591, 21.027], [-10.968, 5.514, 21.027], [-9.861, 3.11, 21.027], [-13.658, 5.033, 21.027], [-12.075, 7.918, 21.027], [-16.347, 4.552, 21.027], [-14.764, 7.438, 21.027], [-4.798, 7.918, 23.25], [-3.691, 5.514, 23.25], [-2.584, 3.11, 23.25], [-7.488, 7.438, 23.25], [-6.381, 5.033, 23.25], [-10.177, 6.957, 23.25], [-9.07, 4.552, 23.25], [-12.866, 6.476, 23.25], [-11.759, 4.072, 23.25], [-15.556, 5.995, 23.25], [-14.449, 3.591, 23.25]]}, "notes_on_the_results": {"warnings": ["The ceramic's top, from which the height is taken, is at its highest O, and 0.43 Å above the bare face's. Of the atoms in its outer 1 Å, 4 of 6 O have risen by 0.14 to 0.49 Å, 1 of 8 Ga has risen by 0.19 Å and 4 of 8 Ga have sunk by 0.13 to 0.26 Å. The rest have kept their heights within 0.1 Å.", "Relaxed from where they part, the two sides would give 2.71 J/m². The work to part is less, since a side lies lower when it's relaxed as it was first made."]}, "run_times": ["search of a film's placings with PET-MAD (124 atoms): 184 s on 16 vCPUs (AMD EPYC).", "r²SCAN+rVV10 relaxation of a slab, 6 runs (44 to 124 atoms): 33 to 960 s each on 16 vCPUs (AMD EPYC, Intel Xeon).", "r²SCAN+rVV10 levels of a slab (124 atoms): 71 s on 16 vCPUs (AMD EPYC)."]}